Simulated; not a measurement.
{"formula": "Ti5TaO12", "space_group": "C2/m", "property": "a calculation that gave no result", "of": {"calculation": "magnetocrystalline anisotropy", "settings": {"functional": "r2SCAN", "self-consistent": false}}, "method": {"name": "magnetocrystalline anisotropy, for the crystal as relaxed in r²SCAN+U (U = 1.4 eV on Ti)", "program": "dft"}, "notes": ["The remaining notes are on the crystal's structure and ground state.", "The ground state's two gaps alone don't show whether spin–orbit coupling has inverted the bands.", "r²SCAN+U can choose the wrong magnetic order, or give one to a crystal that really has none.", "A U can give moments to a compound with one d electron that really has none, as it does the metal SrVO₃, and VO₂, whose ions really pair."], "caution": "The crystal's structure or ground state is in some doubt; see the notes after the results.", "structure": {"cell": {"a": 8.862, "b": 6.589, "c": 7.2, "beta": 113.13}, "sites": [["Ti", "2a", 0, 0, 0], ["Ti", "4i", 0.3377, 0, 0.328], ["Ti", "4i", 0.3433, 0, 0.8424], ["Ta", "2c", 0, 0, 0.5], ["O", "4g", 0, 0.2956, 0], ["O", "4i", 0.1024, 0, 0.2969], ["O", "4i", 0.2327, 0, 0.0382], ["O", "4i", 0.4357, 0, 0.6301], ["O", "8j", 0.1645, 0.1989, 0.6646]], "relaxed_in": "r²SCAN+U (U = 1.4 eV on Ti)", "starting_structure": "a guess, made by putting other elements into another crystal's structure, and relaxing or resizing it with learned potentials"}, "ground_state": {"method": "r²SCAN+U", "program": "dft", "energy_above_hull_meV_per_atom": 10, "magnetic_order": "ferromagnetic", "kind_of_order_is_decided_in_this_method": false}, "notes_on_the_results": {"notes": ["The anisotropy is not settled, since r²SCAN loses the gap that the crystal has in its ground state. The finest k-mesh has 243 points, with a smearing of 0.1 eV.", "The remaining notes are on the crystal's structure and ground state.", "The magnetic order is undecided, since the lowest states are too close to rank with confidence.", "The gap depends on the order: in r²SCAN+U and on the same k-points, another state, with opposed spins and no net moment, has a gap that is 0.12 eV wider."]}, "run_times": {"this_calculation": ["r²SCAN single point with force-theorem magnetic anisotropy, stopped by an error (18 atoms, 75 k-points, spin-polarised): 24 s on 16 vCPUs (AMD EPYC).", "r²SCAN single point (18 atoms, 75 k-points, spin-polarised): 26 s on 4 vCPUs (AMD EPYC).", "r²SCAN single point (18 atoms, 243 k-points, spin-polarised): 36 s on 16 vCPUs (AMD EPYC).", "pymatgen, Ewald sums of magnetic dipoles: 2 s on 4 vCPUs (AMD EPYC).", "Together these used 18 vCPU-minutes."]}}